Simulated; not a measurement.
{"formula": "Ti8Sb", "space_group": "I4/mmm", "property": "Mössbauer parameters", "of": {"nucleus": "121Sb"}, "method": {"name": "r²SCAN", "program": "dft", "known_error": "In our tests its isomer shifts missed 16 measured ones by 0.5 mm/s on average, and its quadrupole couplings missed 83 measured ones of various elements, three of them Sb's, by 10% in the median."}, "notes": ["The parameters are for atoms at rest. Velocities are for the γ ray of 37.13 keV. The coupling is eQVzz, for the ground level's tabulated quadrupole moment Q of −543 mb (Stone, IAEA, INDC(NDS)-0833, 2021).", "The isomer shift is against InSb, from the density at the nucleus by a straight line that is fitted to the measured shifts of 16 sites. In our tests that line put InSb itself at +0.47 mm/s, and not at zero. How well it ranks similar crystals hasn't been tested.", "Spin–orbit coupling is left out, which can move the gradients at and beside Sb. In our tests it moved some heavy elements' by next to nothing, and Bi's in Bi₂Se₃ by over half."], "structure": {"cell": {"a": 9.046, "c": 3.874}, "sites": [["Ti", "8h", 0.3277, 0.3277, 0], ["Ti", "8i", 0.3385, 0, 0], ["Sb", "2a", 0, 0, 0]], "relaxed_in": "r²SCAN", "starting_structure": "a calculated one from the Alexandria database"}, "values": {"sites": {"Sb": {"isomer_shift_mm_per_s": 2.44, "quadrupole_coupling_mm_per_s": 2.43, "Vzz_1e21_V_per_m2": -5.54, "asymmetry": 0, "Vzz_axis": "along c"}}}, "ground_state": {"method": "r²SCAN", "program": "dft", "energy_above_hull_meV_per_atom": 45, "magnetic_order": "none"}, "notes_on_the_results": {"notes": ["By Löwdin's projections, Sb's valence shell holds 1.55 s and 3.98 p electrons, of which the p orbital along the axis of Vzz holds 1.35 electrons, and the two across it 1.32 each on average. These counts move charge from anions to cations, so they compare only between sites with like neighbours, and to about 0.03 electron. In our tests an imbalance of under 0.2 electron followed the gradient poorly. In a few test crystals an s electron was worth about −19 mm/s of shift, and a p electron +1."]}, "run_times": {"this_property": ["r²SCAN single point with electric field gradients (9 atoms, 3,000 k-points): 15 s on 16 vCPUs (AMD EPYC).", "r²SCAN single point with electric field gradients (9 atoms, 1,296 k-points): 27 s on 4 vCPUs (AMD EPYC).", "r²SCAN single point (9 atoms, 648 k-points): 22 s on 4 vCPUs (AMD EPYC).", "Together these used 7.3 vCPU-minutes."]}}